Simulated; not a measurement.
{"formula": "Y6RhSb2", "space_group": "P-62m", "property": "Mössbauer parameters", "of": {"nucleus": "121Sb"}, "method": {"name": "r²SCAN+rVV10", "program": "dft", "known_error": "In our tests its isomer shifts missed 16 measured ones by 0.5 mm/s on average, and its quadrupole couplings missed 83 measured ones of various elements, three of them Sb's, by 10% in the median."}, "notes": ["The parameters are for atoms at rest. Velocities are for the γ ray of 37.13 keV. The coupling is eQVzz, for the ground level's tabulated quadrupole moment Q of −543 mb (Stone, IAEA, INDC(NDS)-0833, 2021).", "The hyperfine field rests on the calculated magnetic order, leaves out its orbital and dipolar parts, and isn't given as a value. At Sb in Pd₂MnSb it was 15% too large (Phys. Rev. C 13, OSTI 7362589).", "The isomer shift is against InSb, from the density at the nucleus by a straight line that is fitted to the measured shifts of 16 sites. In our tests that line put InSb itself at +0.47 mm/s, and not at zero. How well it ranks similar crystals hasn't been tested.", "Spin–orbit coupling is left out, which can move the gradients at and beside Sb. In our tests it moved some heavy elements' by next to nothing, and Bi's in Bi₂Se₃ by over half.", "The gradients are those of the magnetic state, whose order, uneven filling of the orbitals or slight distortion can give a site a gradient or an asymmetry that the structure's symmetry forbids.", "The remaining notes are on the crystal's structure and ground state.", "r²SCAN+rVV10 can give a metal moments that are too large, or that the real one lacks, and can choose the wrong order."], "values": {"sites": {"Sb": {"isomer_shift_mm_per_s": 1.75, "quadrupole_coupling_mm_per_s": 1.24, "Vzz_1e21_V_per_m2": -2.83, "asymmetry": 0, "Vzz_axis": "along c", "contact_hyperfine_field_T": null}}}, "structure": {"cell": {"a": 8.263, "c": 4.118}, "sites": [["Y", "3f", 0.403, 0, 0], ["Y", "3g", 0.7587, 0, 0.5], ["Rh", "1a", 0, 0, 0], ["Sb", "2d", "1/3", "2/3", 0.5]], "relaxed_in": "r²SCAN+rVV10", "starting_structure": "a calculated one from the Open Quantum Materials Database"}, "ground_state": {"method": "r²SCAN+rVV10", "program": "dft", "energy_above_hull_meV_per_atom": 9, "magnetic_order": "ferromagnetic"}, "notes_on_the_results": {"notes": ["At Sb the calculation gives a contact hyperfine field of +3.8 T, counted as positive along the crystal's net spin moment.", "By Löwdin's projections, Sb's valence shell holds 1.50 s and 3.94 p electrons, of which the p orbital along the axis of Vzz holds 1.33 electrons, and the two across it 1.31 each on average. These counts move charge from anions to cations, so they compare only between sites with like neighbours, and to about 0.03 electron. In our tests an imbalance of under 0.2 electron followed the gradient poorly. In a few test crystals an s electron was worth about −19 mm/s of shift, and a p electron +1."]}, "run_times": {"this_property": ["r²SCAN+rVV10 single point with electric field gradients, 2 runs (9 atoms, spin-polarised): 84 s (1,024 k-points) and 1.9 min (2,000 k-points) on 16 vCPUs (AMD EPYC).", "r²SCAN+rVV10 single point, 2 runs (9 atoms, 432 k-points, spin-polarised): 42 to 99 s each on 16 vCPUs (AMD EPYC).", "Together these used 90 vCPU-minutes."]}}